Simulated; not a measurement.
{"formula": "In2SiTe6", "space_group": "C2/c", "property": "Seebeck coefficient against doping and temperature", "of": {"carriers": "electrons"}, "method": {"name": "Boltzmann equation at a constant relaxation time, on HSE06's bands with spin–orbit coupling, as our own script fitted them to its levels and r²SCAN's", "program": "The DFT code and BoltzTraP2 26.3.1", "known_error": "In our tests on 16 doped crystals with gaps under 1 eV in r²SCAN, it missed 66 measured coefficients by 20 μV/K in the median, and nine in ten by under 70. Our checks add no k-points between the lines that a note describes, so a value can occasionally be off by several times what they show, above all where many bands cross near an edge, as in a supercell."}, "notes": ["Each mass is that of one parabolic band with as many electrons and the same conductivity or Seebeck coefficient. Those are of the electrons alone, and count the undoped crystal's own among them.", "The values without an axis are for grains of all orientations side by side. In so low a symmetry the axes are the conductivity's principal ones, which are found anew at each doping and temperature.", "While one sign of carrier conducts, the coefficient depends on how the relaxation time changes with energy, and not on its length. The second set of values has scattering in proportion to the density of states, which in doped crystals missed measurements by more, nearly always falling short, and sometimes had the wrong sign.", "The highest power factor is sought among the dopings of 10¹⁷ to 10²¹ per cm³ that give the coefficient the carriers' own sign, and leave the Fermi level within 0.5 eV of the gap.", "Doping only moves the Fermi level in the static crystal's bands, which is crude at 10²¹ per cm³. Phonon drag and polarons are left out, and whether the crystal can be so doped or so heated isn't calculated.", "The remaining notes are on the crystal's structure and ground state.", "Without spin–orbit coupling, a narrow gap in r²SCAN+rVV10 of a compound of Sb, Te, Hg or Tl can be too wide as well as too narrow."], "caution": "Some of these results are doubtful; see the notes after them.", "structure": {"cell": {"a": 14.443, "b": 13.698, "c": 7.858, "beta": 119.9}, "sites": [["In", "8f", 0.2024, 0.1084, 0.4513], ["Si", "4e", 0, 0.356, 0.25], ["Te", "8f", 0.0827, 0.0578, 0.6365], ["Te", "8f", 0.1176, 0.4469, 0.5633], ["Te", "8f", 0.1325, 0.2655, 0.1828]], "relaxed_in": "r²SCAN+rVV10", "starting_structure": "a calculated one from the Alexandria database"}, "values": {"net_doping_per_cm3": [1e+18, 1e+19, 1e+20, 1e+21], "seebeck_coefficient_microvolt_per_K": {"300 K": [-544, -348, -164, -34], "600 K": [-626, -428, -233, -67], "900 K": [-650, -472, -276, -95]}, "seebeck_coefficient_with_scattering_by_density_of_states_microvolt_per_K": {"300 K": [-492, -296, -124, 15], "600 K": [-577, -379, -186, -8], "900 K": [-611, -422, -226, -39]}, "seebeck_coefficient_by_axis_microvolt_per_K": {"best conducting": {"300 K": [-545, -349, -166, -36], "600 K": [-628, -430, -236, -67], "900 K": [-664, -474, -277, -93]}, "second": {"300 K": [-528, -331, -145, -29], "600 K": [-607, -409, -215, -67], "900 K": [-606, -459, -265, -96]}, "third": {"300 K": [-562, -365, -176, -16], "600 K": [-629, -431, -234, -65], "900 K": [-605, -475, -279, -106]}}, "conductivity_over_relaxation_time_1e18_per_ohm_m_s": {"300 K": [0.048, 0.48, 4.7, 31], "600 K": [0.042, 0.41, 4.0, 27], "900 K": [0.035, 0.33, 3.2, 23]}, "conductivity_over_relaxation_time_by_axis_1e18_per_ohm_m_s": {"best conducting": {"300 K": [0.11, 1.1, 11, 76], "600 K": [0.096, 0.96, 9.3, 65], "900 K": [0.08, 0.78, 7.5, 54]}, "second": {"300 K": [0.023, 0.22, 2.0, 9.2], "600 K": [0.017, 0.17, 1.5, 8.8], "900 K": [0.013, 0.12, 1.2, 7.7]}, "third": {"300 K": [0.012, 0.13, 1.3, 8.0], "600 K": [0.012, 0.12, 1.1, 7.4], "900 K": [0.01, 0.095, 0.92, 6.5]}}, "undoped_seebeck_coefficient_microvolt_per_K": {"600 K": -538, "900 K": -362}, "undoped_seebeck_coefficient_with_scattering_by_density_of_states_microvolt_per_K": {"600 K": -843, "900 K": -550}, "undoped_seebeck_coefficient_by_axis_microvolt_per_K": {"best conducting": {"600 K": -893, "900 K": -617}, "second": {"600 K": -10, "900 K": 66}, "third": {"600 K": 210, "900 K": 136}}, "undoped_conductivity_over_relaxation_time_1e18_per_ohm_m_s": {"600 K": 9.9e-05, "900 K": 0.0079}, "undoped_conductivity_over_relaxation_time_by_axis_1e18_per_ohm_m_s": {"best conducting": {"600 K": 0.00019, "900 K": 0.015}, "second": {"600 K": 5.6e-05, "900 K": 0.0044}, "third": {"600 K": 5.1e-05, "900 K": 0.004}}, "undoped_carriers_of_each_sign_per_cm3": {"600 K": 1800000000000000.0, "900 K": 1.7e+17}, "fermi_level_above_the_conduction_band_bottom_eV": {"300 K": [-0.1, -0.04, 0.04, 0.21], "600 K": [-0.26, -0.14, -0.01, 0.19], "900 K": [-0.44, -0.26, -0.07, 0.16]}, "conductivity_mass_in_electron_masses": {"300 K": [0.58, 0.59, 0.6, 0.91], "600 K": [0.68, 0.68, 0.7, 1.0], "900 K": [0.85, 0.85, 0.88, 1.2]}, "seebeck_mass_in_electron_masses": {"300 K": [1.5, 1.5, 1.5, 1.1], "600 K": [1.4, 1.4, 1.4, 1.1], "900 K": [1.3, 1.3, 1.3, 1.1]}, "highest_power_factor_over_relaxation_time_1e10_W_per_m_K2_s": {"300 K": 13, "600 K": 24, "900 K": 31}, "doping_at_that_power_factor_per_cm3": {"300 K": 1e+20, "600 K": 2e+20, "900 K": 3e+20}, "seebeck_coefficient_at_that_power_factor_microvolt_per_K": {"300 K": -148, "600 K": -171, "900 K": -181}, "gap_of_these_bands_eV": 1.22}, "ground_state": {"method": "r²SCAN+rVV10", "program": "dft", "energy_above_hull_meV_per_atom": 121, "magnetic_order": "none"}, "notes_on_the_results": {"notes": ["The bands are r²SCAN's, corrected by a fit to HSE06's own levels at 36 k-points. Near the edges the fit misses a point that is left out of it by about 5 meV, on average.", "The bands have a gap of 1.22 eV.", "Within 0.3 eV of their bottom, the conduction bands have minima at a point near k = (0.56, 0.02, −0.2) (2 valleys) and at a point near k = (0.69, 0.02, −0.42) (2 valleys, 0.19 eV higher). Here k is in the reciprocal axes of the conventional cell. Valleys with a barrier of under 15 meV between them count as one. Where two bands cross, the interpolation can make the crossing look like a valley.", "The sums count the calculated bands' states within 1.2 eV of the band edges, with BoltzTraP2's limit on the Fermi function's argument (fd._FD_XMAX) set to 60. For the second set, our script finds the mean squared velocity at each energy in bins of 0.005 meV, on up to eight randomly shifted k-meshes.", "BoltzTraP2 interpolated the bands from 4,852 k-points that symmetry leaves distinct, and misses further points near the edges by about 1 meV. The crystal's lattice planes lie up to 9.2 Å apart, so each k-point near a band edge was put on a line of 16 across the zone, at right angles to those planes. As a check, the sums were repeated with lines of half as many, with other random shifts. That changes the given tables of Seebeck coefficients and conductivities by 1% or less, with a coefficient's size taken as at least 86 μV/K and at most 500.", "The undoped crystal's own electrons and holes change the coefficient by 10 μV/K or more up to 10¹⁸ per cm³ at 900 K, and the second set's often at heavier doping and lower temperature too. Those values hang on the gap, and on giving electrons and holes the same relaxation time.", "The undoped values hang on the gap, and the coefficient above all on the assumption that electrons and holes have the same relaxation time. At 600 K they hold only for a perfect crystal, since a real one's defects can outnumber so few carriers. At 300 K so few carriers cross the gap that they aren't given."]}, "run_times": {"this_property": ["r²SCAN single point (18 atoms, 18 k-points): 19 s on 4 vCPUs (AMD EPYC).", "r²SCAN single point (18 atoms, 75 k-points): 18 s on 16 vCPUs (AMD EPYC).", "r²SCAN single point with band energies, 3 runs (18 atoms, 36 k-points): from 20 s (bands at 30 k-points) to 35 s (bands at 84 k-points) on 16 vCPUs (AMD EPYC), summing to 80 s.", "r²SCAN+SOC single point with band energies, 12 runs (18 atoms, 32 k-points): from 31 s (bands at 10 k-points) to 99 s (bands at 57 k-points) on 16 vCPUs, summing to 15 min.", "Gaussian-process model of a hybrid's correction to the bands, 3 runs: 4 s each on 4 vCPUs (Intel Xeon), summing to 12 s.", "HSE06+SOC single point with band energies, 5 runs (18 atoms, 12 k-points, bands at 6 k-points, light settings): 1.7 to 2.5 min each on 32 vCPUs (AMD EPYC), summing to 10 min.", "r²SCAN+SOC single point with band energies, 71 runs (18 atoms, 32 k-points): from 89 s (bands at 62 k-points) to 14 min (bands at 63 k-points) on 16 vCPUs (Intel Xeon), summing to 3.7 h.", "BoltzTraP2, band interpolation and Boltzmann transport (18 atoms, 14 bands, 4,852 irreducible k-points): 3.6 min on 16 vCPUs (AMD EPYC).", "BoltzTraP2, band interpolation and Boltzmann transport (18 atoms, 14 bands, 2,252 irreducible k-points): 41 s on 4 vCPUs (AMD EPYC).", "BoltzTraP2, band interpolation and search for valleys (18 atoms, 14 bands, 428 irreducible k-points): 5 s on 4 vCPUs (Intel Xeon).", "Together these used 71 vCPU-hours."]}}